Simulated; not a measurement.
{"formula": "Sc3TiP4", "space_group": "Cmmm", "property": "Bader charges", "method": {"name": "r²SCAN, with Bader's analysis of the density", "program": "our DFT code", "known_error": "In our tests on over 100 crystals, our DFT code's and VASP's mean charges of an element differed by 0.01 e in the median, and by about 0.3 e at most, in perchlorates, where our DFT code's match a calculation with all the electrons."}, "notes": ["A Bader charge is not an oxidation state: in a salt it's usually smaller, and in an alloy it also counts how the atoms share the space.", "Our own script averages the atoms' charges, and gives any maximum of the density on a bond between two like atoms of a non-metal or metalloid to those atoms.", "Electrons between the atoms, as in an electride, count as an atom's unless the density has a maximum there."], "values": {"mean_charges_e": {"Sc": 1.68, "Ti": 1.62, "P": -1.66}, "mean_basin_volumes_Å3": {"Sc": 10.4, "Ti": 10.1, "P": 25.4}}, "structure": {"cell": {"a": 7.405, "b": 10.439, "c": 3.688}, "sites": [["Sc", "2a", 0, 0, 0], ["Sc", "4f", 0.25, 0.25, 0.5], ["Ti", "2b", 0.5, 0, 0], ["P", "4h", 0.2603, 0, 0.5], ["P", "4i", 0, 0.2553, 0]], "relaxed_in": "r²SCAN", "starting_structure": "a calculated one from the Alexandria database"}, "ground_state": {"method": "r²SCAN", "program": "our DFT code", "energy_above_hull_meV_per_atom": 32, "magnetic_order": "none"}, "run_times": {"this_property": ["Our DFT code, r²SCAN single point with Bader charges (8 atoms, 600 k-points): 20 s on 4 vCPUs (AMD EPYC)."]}}